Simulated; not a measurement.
{"material": "VIr on Ge(111)", "family": "metallic compounds on silicon and germanium", "design": {"semiconductor": "Ge", "face": "(111)", "contact": "VIr"}, "name": "VIr on Ge(111)", "semiconductor": "Ge", "semiconductor_face": "(111)", "contact": "VIr", "contact_structure": "relaxed from COD 2310206", "contact_space_group": "Cmmm", "spin": "none, so any magnetic order is left out", "terminating_element": null, "segregated_element": null, "method": "Periodic cells of alternating semiconductor and contact, each with two interfaces and its own orientation of the contact, which takes the strain. The learned potential PET-MAD chose each cell's endings and arrangement. Our DFT code then relaxed all but the semiconductor's middle in r²SCAN (PAW, 480 eV). A barrier joins r²SCAN's Fermi level to the bulk's HSE06 band edges through the electrostatic potential in that middle, with spin–orbit coupling in the valence edge. It and the interface energy are means of the cell's two interfaces. The interface energy is against the bulk semiconductor and the strained contact, whose strain energy is the learned potential's, at the chemical potentials given, which are in the middle of any range that is left free, and against the pure element for any added atoms. That with no reservoir has each cell at the potentials that favour it least, of those that the two crystals allow. A relaxation has settled once its forces are under 0.12 eV/Å and the next step promises under 0.03 eV, or once they are under 0.35 eV/Å and two steps have gained under 0.03 eV.", "check_against_measurements": {"summary": "This method failed its comparison with measurements on such contacts. Against published barriers of 12 compound contacts on Si and Ge, half of them sputtered nitrides and most with one reading, it was 0.30 eV off (root mean square). The difference between two contacts was 0.36 eV off, which is worse than the 0.26 eV of predicting none, and had the right sign in only 7 of 18 pairs that differ by 0.2 eV or more. Three of the nitrides, including the worst miss, had an amorphous layer at the interface, which the calculation lacks, but it fails without them too. SiGe and interface energies are unchecked. So these values are this method's, and aren't known to be a real contact's.", "properties": {}}, "known_limit": "In the comparison with measurements, six of the seven contacts on Ge whose electron barriers were calculated under 0.35 eV measure 0.49 to 0.60 eV. So a low calculated electron barrier on Ge, or a high one for holes, is probably not a real contact's.", "notes": ["every interface is clean and at 0 K; the search lets the outer 3 to 4 Å of each crystal mix, which for a reactive metal can take up most or all of the contact, as that may be only 11 Å thick", "the search is short and can miss the lowest arrangement, and the barriers have no image lowering or band bending", "the k-mesh is shifted to leave out the zone's centre, so states at a band's very edge aren't sampled; a negative barrier means that the Fermi level lies in the band, and its size is rough", "VASP supplied the band edges' small steps from the k-mesh to the true extrema, and the spin–orbit shift"], "caution": "Some of these results are doubtful; see the notes after them.", "electron_barrier_eV": 0.62, "hole_barrier_eV": 0.03, "hse06_band_gap_eV": 0.65, "interface_energy_J_per_m2": 0.89, "interface_energy_with_no_reservoir_J_per_m2": 1.39, "values_are": "means over the cells", "cells_without_a_result": 0, "barrier_standard_error_eV": 0.08, "barrier_standard_error_is": "from the 0.14 eV by which such a contact's cells usually scatter", "chemical_potentials_against_the_elements_eV": {"Ge": 0.0, "V": -0.61, "Ir": -0.61}, "cells": [{"contact_face": "(001)", "contact_strains_percent": [3.4, -2.2], "area_angstrom2": 97.6, "formula": "Ge100Ir50V40", "electron_barrier_eV": 0.63, "hole_barrier_eV": 0.02, "interface_energy_J_per_m2": 0.89, "k_mesh": [4, 2, 1], "largest_force_eV_per_angstrom": 0.096, "relaxation_settled": true, "thickest_mixed_layer_angstrom": 0.0, "contact_atoms": 90, "contact_atoms_over_3.6_angstrom_from_the_semiconductors": 50, "structure_from_the_learned_potential": {"lattice_angstrom": [[0.0, 6.951, 0.0], [-14.047, -3.476, 0.0], [3.613, 3.549, 36.016]], "species": ["Ir", "Ir", "Ir", "Ir", "Ir", "Ir", "Ir", "Ir", "Ir", "Ir", "V", "V", "V", "V", "V", "V", "V", "V", "V", "V", "Ir", "Ir", "Ir", "Ir", "Ir", "Ir", "Ir", "Ir", "Ir", "Ir", "Ge", "Ge", "Ge", "Ge", "Ge", "Ge", "Ge", "Ge", "Ge", "Ge", "Ge", "Ge", "Ge", "Ge", "Ge", "Ge", "Ge", "Ge", "Ge", "Ge", "Ge", "Ge", "Ge", "Ge", "Ge", "Ge", "Ge", "Ge", "Ge", "Ge", "Ge", "Ge", "Ge", "Ge", "Ge", "Ge", "Ge", "Ge", "Ge", "Ge", "Ge", "Ge", "Ge", "Ge", "Ge", "Ge", "Ge", "Ge", "Ge", "Ge", "Ge", "Ge", "Ge", "Ge", "Ge", "Ge", "Ge", "Ge", "Ge", "Ge", "Ge", "Ge", "Ge", "Ge", "Ge", "Ge", "Ge", "Ge", "Ge", "Ge", "Ge", "Ge", "Ge", "Ge", "Ge", "Ge", "Ge", "Ge", "Ge", "Ge", "Ge", "Ge", "Ge", "Ge", "Ge", "Ge", "Ge", "Ge", "Ge", "Ge", "Ge", "Ge", "Ge", "Ge", "Ge", "Ge", "Ge", "Ge", "Ge", "Ge", "Ir", "Ir", "Ir", "Ir", "Ir", "Ir", "Ir", "Ir", "Ir", "Ir", "V", "V", "V", "V", "V", "V", "V", "V", "V", "V", "Ir", "Ir", "Ir", "Ir", "Ir", "Ir", "Ir", "Ir", "Ir", "Ir", "V", "V", "V", "V", "V", "V", "V", "V", "V", "V", "Ir", "Ir", "Ir", "Ir", "Ir", "Ir", "Ir", "Ir", "Ir", "Ir", "V", "V", "V", "V", "V", "V", "V", "V", "V", "V"], "cartesian_positions_angstrom": [[-0.861, 1.515, -15.279], [-0.861, 5.366, -15.28], [-3.637, 4.987, -15.272], [-6.453, 1.479, -15.232], [-9.257, -1.87, -15.206], [-3.638, 1.896, -15.27], [-9.258, 1.803, -15.209], [-6.453, -1.545, -15.228], [-12.076, -1.522, -15.148], [-12.074, 1.454, -15.146], [-10.738, 3.442, -13.98], [-13.366, 3.443, -13.994], [-7.63, 3.443, -13.891], [-1.937, 3.443, -13.926], [-4.808, -0.034, -13.872], [-5.257, 3.441, -13.881], [-8.117, -0.032, -13.822], [-2.443, -0.035, -13.734], [-13.526, -0.033, -13.475], [-10.634, -0.031, -13.456], [-0.85, 1.492, -12.505], [-0.852, 5.398, -12.506], [-3.615, 4.894, -12.48], [-3.611, 1.978, -12.479], [-9.213, -2.018, -12.425], [-9.215, 1.957, -12.425], [-6.407, 1.465, -12.415], [-6.408, -1.525, -12.403], [-12.069, -2.067, -12.323], [-12.069, 2.006, -12.312], [-4.369, -0.043, -11.25], [-8.196, -0.034, -11.181], [-1.772, 3.444, -11.203], [-7.636, 3.44, -11.162], [-12.106, -0.035, -11.058], [-5.054, 3.425, -11.078], [-13.731, 3.445, -10.954], [-10.589, 3.446, -10.902], [-4.04, -0.029, -8.721], [-8.048, 0.001, -8.681], [-5.931, 3.442, -8.683], [-1.968, 3.464, -8.688], [-12.048, -0.016, -8.597], [-14.017, 3.459, -8.535], [-10.08, 3.467, -8.514], [-7.995, 4.628, -7.838], [-2.028, 1.148, -7.838], [-6.017, 1.13, -7.82], [-3.965, 4.635, -7.795], [-10.04, 1.134, -7.779], [-14.044, 1.139, -7.772], [-12.053, -2.301, -7.727], [-8.027, 4.634, -5.325], [-4.013, 4.634, -5.325], [-6.02, 1.158, -5.325], [0.0, 4.634, -5.325], [-2.007, 1.158, -5.325], [-10.033, 1.158, -5.325], [-12.04, -2.317, -5.325], [-6.02, -1.158, -4.506], [-2.007, 5.793, -4.506], [-4.013, 2.317, -4.506], [-12.04, 2.317, -4.506], [0.0, 2.317, -4.506], [-8.027, 2.317, -4.506], [-10.033, -1.158, -4.506], [-6.02, -1.158, -2.048], [-2.007, 5.793, -2.048], [-4.013, 2.317, -2.048], [-12.04, 2.317, -2.048], [0.0, 2.317, -2.048], [-8.027, 2.317, -2.048], [-10.033, -1.158, -2.048], [-4.013, 0.0, -1.229], [0.0, 6.951, -1.229], [-2.007, 3.476, -1.229], [-10.033, 3.476, -1.229], [-12.04, 0.0, -1.229], [-6.02, 3.476, -1.229], [-8.027, 0.0, -1.229], [-4.013, 0.0, 1.229], [0.0, 6.951, 1.229], [-2.007, 3.476, 1.229], [-10.033, 3.476, 1.229], [-12.04, 0.0, 1.229], [-6.02, 3.476, 1.229], [-8.027, 0.0, 1.229], [-2.007, 1.158, 2.048], [-12.04, -2.317, 2.048], [0.0, 4.634, 2.048], [-8.027, 4.634, 2.048], [-10.033, 1.158, 2.048], [-4.013, 4.634, 2.048], [-6.02, 1.158, 2.048], [-2.007, 1.158, 4.506], [-12.04, -2.317, 4.506], [0.0, 4.634, 4.506], [-8.027, 4.634, 4.506], [-10.033, 1.158, 4.506], [-4.013, 4.634, 4.506], [-6.02, 1.158, 4.506], [0.0, 2.317, 5.325], [-10.033, -1.158, 5.325], [-12.04, 2.317, 5.325], [-6.02, -1.158, 5.325], [-8.027, 2.317, 5.325], [-2.007, 5.793, 5.325], [-4.013, 2.317, 5.325], [-0.02, 2.305, 7.725], [-2.013, 5.811, 7.77], [-12.054, 2.345, 7.78], [-5.987, -1.161, 7.794], [-8.037, 2.348, 7.821], [-4.047, 2.33, 7.837], [-10.017, -1.154, 7.838], [-12.097, 0.013, 8.516], [-1.988, 3.491, 8.53], [-0.02, 0.019, 8.589], [-3.988, 0.011, 8.672], [-7.958, 0.035, 8.678], [-10.066, 3.478, 8.69], [-6.062, 3.505, 8.722], [-12.596, 0.04, 10.905], [-1.698, 3.515, 10.946], [-7.069, 0.055, 11.062], [-0.085, 0.046, 11.048], [-9.651, 0.051, 11.144], [-3.801, 0.036, 11.176], [-10.219, 3.518, 11.193], [-6.406, 3.524, 11.249], [-14.083, 1.486, 12.305], [-14.082, -1.403, 12.313], [-8.422, -1.946, 12.416], [-8.422, 2.019, 12.43], [-11.222, -1.445, 12.428], [-11.224, 1.531, 12.434], [-5.628, 1.508, 12.466], [-5.632, 5.538, 12.463], [-2.866, 1.983, 12.487], [-2.869, 5.044, 12.487], [-12.639, 3.517, 13.452], [-1.485, 0.038, 13.463], [-4.448, 3.516, 13.725], [-10.126, 3.517, 13.843], [-7.268, 0.041, 13.863], [-6.818, 3.518, 13.886], [-3.958, 0.039, 13.898], [-9.63, 0.04, 13.88], [-1.35, 3.518, 13.979], [-12.764, 0.042, 13.974], [-14.082, 2.026, 15.137], [-14.082, -1.95, 15.138], [-8.462, -1.911, 15.248], [-8.462, 1.992, 15.252], [-11.257, -1.57, 15.215], [-5.648, 1.563, 15.261], [-5.649, 5.465, 15.262], [-11.254, 1.648, 15.218], [-2.866, 1.935, 15.256], [-2.866, 5.094, 15.258], [-1.672, 0.04, 16.55], [-4.456, 3.516, 16.597], [-7.292, 0.041, 16.679], [-10.093, 3.517, 16.655], [-12.892, 0.04, 16.576], [-12.456, 3.516, 16.551], [-1.225, 3.516, 16.614], [-4.032, 0.041, 16.712], [-6.819, 3.516, 16.636], [-9.673, 0.04, 16.607], [-0.043, 5.471, 17.959], [-2.846, 1.964, 18.014], [-5.662, 5.44, 18.035], [-8.465, 1.992, 18.043], [-11.276, -1.512, 17.984], [-14.089, -1.917, 17.958], [-2.845, 5.065, 18.014], [-5.661, 1.59, 18.036], [-8.464, -1.915, 18.043], [-11.275, 1.59, 17.985], [-1.671, 0.041, 19.395], [-4.468, 3.516, 19.356], [-7.266, 0.041, 19.44], [-10.101, 3.516, 19.468], [-12.892, 0.04, 19.35], [-12.453, 3.516, 19.341], [-1.202, 3.516, 19.34], [-4.066, 0.041, 19.468], [-6.844, 3.516, 19.444], [-9.642, 0.041, 19.36]]}, "structure_relaxed_in_r2scan": {"lattice_angstrom": [[0.0, 6.951, 0.0], [-14.047, -3.476, 0.0], [3.592, 3.489, 35.981]], "species": ["Ir", "Ir", "Ir", "Ir", "Ir", "Ir", "Ir", "Ir", "Ir", "Ir", "V", "V", "V", "V", "V", "V", "V", "V", "V", "V", "Ir", "Ir", "Ir", "Ir", "Ir", "Ir", "Ir", "Ir", "Ir", "Ir", "Ge", "Ge", "Ge", "Ge", "Ge", "Ge", "Ge", "Ge", "Ge", "Ge", "Ge", "Ge", "Ge", "Ge", "Ge", "Ge", "Ge", "Ge", "Ge", "Ge", "Ge", "Ge", "Ge", "Ge", "Ge", "Ge", "Ge", "Ge", "Ge", "Ge", "Ge", "Ge", "Ge", "Ge", "Ge", "Ge", "Ge", "Ge", "Ge", "Ge", "Ge", "Ge", "Ge", "Ge", "Ge", "Ge", "Ge", "Ge", "Ge", "Ge", "Ge", "Ge", "Ge", "Ge", "Ge", "Ge", "Ge", "Ge", "Ge", "Ge", "Ge", "Ge", "Ge", "Ge", "Ge", "Ge", "Ge", "Ge", "Ge", "Ge", "Ge", "Ge", "Ge", "Ge", "Ge", "Ge", "Ge", "Ge", "Ge", "Ge", "Ge", "Ge", "Ge", "Ge", "Ge", "Ge", "Ge", "Ge", "Ge", "Ge", "Ge", "Ge", "Ge", "Ge", "Ge", "Ge", "Ge", "Ge", "Ge", "Ge", "Ir", "Ir", "Ir", "Ir", "Ir", "Ir", "Ir", "Ir", "Ir", "Ir", "V", "V", "V", "V", "V", "V", "V", "V", "V", "V", "Ir", "Ir", "Ir", "Ir", "Ir", "Ir", "Ir", "Ir", "Ir", "Ir", "V", "V", "V", "V", "V", "V", "V", "V", "V", "V", "Ir", "Ir", "Ir", "Ir", "Ir", "Ir", "Ir", "Ir", "Ir", "Ir", "V", "V", "V", "V", "V", "V", "V", "V", "V", "V"], "cartesian_positions_angstrom": [[-0.699, 1.535, -15.199], [-0.699, 5.397, -15.201], [-3.492, 4.995, -15.23], [-6.32, 1.496, -15.219], [-9.122, -1.931, -15.243], [-3.494, 1.936, -15.231], [-9.121, 1.911, -15.245], [-6.32, -1.518, -15.217], [-11.939, -1.923, -15.153], [-11.94, 1.904, -15.148], [-10.46, 3.464, -13.798], [-13.554, 3.469, -13.623], [-7.463, 3.465, -13.888], [-1.894, 3.462, -13.94], [-4.568, -0.013, -13.859], [-5.116, 3.465, -13.824], [-8.005, -0.008, -13.819], [-2.146, -0.009, -13.519], [-13.068, -0.008, -13.902], [-10.573, -0.006, -13.672], [-0.585, 1.986, -12.405], [-0.587, 4.962, -12.421], [-3.475, 4.913, -12.419], [-3.466, 2.005, -12.419], [-9.046, -1.927, -12.436], [-9.051, 1.909, -12.436], [-6.28, 1.462, -12.427], [-6.282, -1.482, -12.418], [-11.913, -2.031, -12.345], [-11.918, 2.024, -12.323], [-4.304, -0.02, -11.195], [-8.006, -0.009, -11.112], [-1.959, 3.482, -10.93], [-7.476, 3.463, -11.236], [-12.557, -0.014, -11.157], [-4.947, 3.442, -10.981], [-13.777, 3.465, -11.032], [-10.448, 3.478, -10.903], [-4.046, 0.013, -8.698], [-8.039, 0.017, -8.64], [-5.888, 3.461, -8.622], [-2.02, 3.496, -8.518], [-12.126, 0.003, -8.679], [-14.032, 3.486, -8.586], [-10.069, 3.482, -8.512], [-7.99, 4.632, -7.847], [-2.031, 1.152, -7.816], [-6.018, 1.144, -7.794], [-3.986, 4.695, -7.738], [-10.084, 1.127, -7.817], [-14.053, 1.171, -7.76], [-12.064, -2.28, -7.753], [-8.027, 4.634, -5.325], [-4.013, 4.634, -5.325], [-6.02, 1.158, -5.325], [0.0, 4.634, -5.325], [-2.007, 1.158, -5.325], [-10.033, 1.158, -5.325], [-12.04, -2.317, -5.325], [-6.02, -1.158, -4.506], [-2.007, 5.793, -4.506], [-4.013, 2.317, -4.506], [-12.04, 2.317, -4.506], [0.0, 2.317, -4.506], [-8.027, 2.317, -4.506], [-10.033, -1.158, -4.506], [-6.02, -1.158, -2.048], [-2.007, 5.793, -2.048], [-4.013, 2.317, -2.048], [-12.04, 2.317, -2.048], [0.0, 2.317, -2.048], [-8.027, 2.317, -2.048], [-10.033, -1.158, -2.048], [-4.013, 0.0, -1.229], [0.0, 6.951, -1.229], [-2.007, 3.476, -1.229], [-10.033, 3.476, -1.229], [-12.04, 0.0, -1.229], [-6.02, 3.476, -1.229], [-8.027, 0.0, -1.229], [-4.013, 0.0, 1.229], [0.0, 6.951, 1.229], [-2.007, 3.476, 1.229], [-10.033, 3.476, 1.229], [-12.04, 0.0, 1.229], [-6.02, 3.476, 1.229], [-8.027, 0.0, 1.229], [-2.007, 1.158, 2.048], [-12.04, -2.317, 2.048], [0.0, 4.634, 2.048], [-8.027, 4.634, 2.048], [-10.033, 1.158, 2.048], [-4.013, 4.634, 2.048], [-6.02, 1.158, 2.048], [-2.007, 1.158, 4.506], [-12.04, -2.317, 4.506], [0.0, 4.634, 4.506], [-8.027, 4.634, 4.506], [-10.033, 1.158, 4.506], [-4.013, 4.634, 4.506], [-6.02, 1.158, 4.506], [0.0, 2.317, 5.325], [-10.033, -1.158, 5.325], [-12.04, 2.317, 5.325], [-6.02, -1.158, 5.325], [-8.027, 2.317, 5.325], [-2.007, 5.793, 5.325], [-4.013, 2.317, 5.325], [-0.021, 2.281, 7.754], [-2.01, 5.776, 7.759], [-12.093, 2.342, 7.817], [-5.99, -1.217, 7.738], [-8.025, 2.326, 7.793], [-4.038, 2.324, 7.815], [-9.993, -1.16, 7.85], [-12.071, -0.011, 8.518], [-1.991, 3.463, 8.587], [-0.084, -0.004, 8.678], [-4.02, -0.02, 8.515], [-7.891, 0.01, 8.623], [-10.046, 3.451, 8.639], [-6.054, 3.462, 8.69], [-12.447, -0.003, 10.909], [-1.744, 3.483, 11.034], [-6.961, 0.026, 10.983], [-0.512, 0.009, 11.156], [-9.469, 0.006, 11.301], [-3.964, -0.01, 10.927], [-10.037, 3.479, 11.107], [-6.328, 3.491, 11.177], [-13.925, 1.447, 12.33], [-13.921, -1.446, 12.347], [-8.286, -2.007, 12.414], [-8.284, 2.01, 12.428], [-11.062, -1.555, 12.448], [-11.065, 1.564, 12.448], [-5.472, 1.467, 12.405], [-5.48, 5.508, 12.409], [-2.597, 1.485, 12.408], [-2.599, 5.464, 12.423], [-12.582, 3.478, 13.655], [-1.044, 0.004, 13.901], [-4.146, 3.481, 13.491], [-10.004, 3.481, 13.804], [-7.107, 0.006, 13.848], [-6.573, 3.481, 13.837], [-3.915, 0.007, 13.964], [-9.476, 0.004, 13.931], [-1.516, 3.477, 13.619], [-12.475, 0.008, 13.821], [-13.95, 1.593, 15.144], [-13.949, -1.584, 15.147], [-8.332, -1.991, 15.228], [-8.333, 2.002, 15.231], [-11.133, -1.59, 15.24], [-5.498, 1.588, 15.202], [-5.497, 5.374, 15.202], [-11.132, 1.599, 15.242], [-2.71, 1.952, 15.201], [-2.71, 5.008, 15.204], [-1.397, 0.005, 16.442], [-4.361, 3.48, 16.546], [-7.129, 0.006, 16.533], [-10.057, 3.481, 16.712], [-12.702, 0.003, 16.748], [-12.522, 3.479, 16.406], [-1.128, 3.479, 16.706], [-3.84, 0.003, 16.672], [-6.686, 3.48, 16.685], [-9.503, 0.004, 16.548], [0.089, 5.408, 17.978], [-2.735, 1.954, 17.991], [-5.51, 5.391, 17.972], [-8.346, 1.945, 18.002], [-11.153, -1.571, 18.001], [-13.957, -1.925, 17.98], [-2.734, 5.005, 17.991], [-5.51, 1.569, 17.973], [-8.345, -1.935, 18.002], [-11.152, 1.578, 18.002], [-1.555, 0.004, 19.322], [-4.433, 3.48, 19.352], [-7.117, 0.004, 19.165], [-9.793, 3.48, 19.592], [-12.782, 0.004, 19.45], [-12.248, 3.48, 19.254], [-1.081, 3.478, 19.401], [-3.888, 0.003, 19.362], [-6.901, 3.479, 19.607], [-9.609, 0.005, 19.244]]}}, {"contact_face": "(010)", "contact_strains_percent": [4.1, -0.4], "area_angstrom2": 83.7, "formula": "Ge87Ir48V40", "electron_barrier_eV": 0.68, "hole_barrier_eV": -0.02, "interface_energy_J_per_m2": 0.96, "k_mesh": [4, 4, 1], "largest_force_eV_per_angstrom": 0.077, "relaxation_settled": true, "thickest_mixed_layer_angstrom": 0.0, "contact_atoms": 88, "contact_atoms_over_3.6_angstrom_from_the_semiconductors": 51, "structure_from_the_learned_potential": {"lattice_angstrom": [[-8.027, 0.0, 0.0], [2.007, -10.427, 0.0], [2.189, -4.101, 38.237]], "species": ["V", "V", "V", "V", "V", "V", "V", "V", "V", "V", "Ir", "Ir", "Ir", "Ir", "Ir", "Ir", "Ir", "Ir", "Ir", "Ge", "Ge", "Ge", "Ge", "Ge", "Ge", "Ge", "Ge", "Ge", "Ge", "Ge", "Ge", "Ge", "Ge", "Ge", "Ge", "Ge", "Ge", "Ge", "Ge", "Ge", "Ge", "Ge", "Ge", "Ge", "Ge", "Ge", "Ge", "Ge", "Ge", "Ge", "Ge", "Ge", "Ge", "Ge", "Ge", "Ge", "Ge", "Ge", "Ge", "Ge", "Ge", "Ge", "Ge", "Ge", "Ge", "Ge", "Ge", "Ge", "Ge", "Ge", "Ge", "Ge", "Ge", "Ge", "Ge", "Ge", "Ge", "Ge", "Ge", "Ge", "Ge", "Ge", "Ge", "Ge", "Ge", "Ge", "Ge", "Ge", "Ge", "Ge", "Ge", "Ge", "Ge", "Ge", "Ge", "Ge", "Ge", "Ge", "Ge", "Ge", "Ge", "Ge", "Ge", "Ge", "Ge", "Ge", "Ir", "Ir", "Ir", "Ir", "Ir", "Ir", "Ir", "Ir", "Ir", "V", "V", "V", "V", "V", "V", "V", "V", "V", "V", "Ir", "Ir", "Ir", "Ir", "Ir", "Ir", "Ir", "Ir", "Ir", "Ir", "V", "V", "V", "V", "V", "V", "V", "V", "V", "V", "Ir", "Ir", "Ir", "Ir", "Ir", "Ir", "Ir", "Ir", "Ir", "Ir", "V", "V", "V", "V", "V", "V", "V", "V", "V", "V", "Ir", "Ir", "Ir", "Ir", "Ir", "Ir", "Ir", "Ir", "Ir", "Ir"], "cartesian_positions_angstrom": [[-3.717, -9.91, -14.096], [0.262, -5.611, -14.023], [-6.137, -3.862, -14.038], [-1.744, -3.541, -14.033], [-0.12, -1.801, -14.034], [-0.205, -10.099, -14.006], [-4.08, -5.927, -13.958], [-3.777, -1.471, -13.977], [-5.703, -7.719, -13.954], [-2.161, -8.069, -13.879], [0.104, -7.857, -12.646], [2.06, -10.003, -12.708], [-5.981, -1.672, -12.602], [-3.928, -3.655, -12.583], [-1.928, -5.71, -12.502], [-5.96, -5.641, -12.202], [-1.878, -1.619, -12.207], [0.066, -3.689, -12.125], [-1.943, -10.155, -12.059], [-3.973, -8.818, -11.85], [-3.902, -6.536, -11.146], [0.245, -9.669, -11.002], [-0.025, -6.138, -10.915], [-2.144, -3.741, -10.895], [0.296, -1.267, -10.902], [-5.712, -3.51, -10.891], [-4.059, 0.014, -9.173], [-4.001, -6.928, -8.654], [0.006, -6.88, -8.554], [-8.008, -0.086, -8.646], [-0.092, -9.31, -7.935], [-2.054, -3.517, -8.468], [-5.948, -3.445, -8.47], [-3.95, -9.306, -7.898], [-3.986, -2.157, -7.806], [-5.98, -5.779, -7.753], [-0.006, -2.364, -7.746], [-2.028, -5.825, -7.719], [0.0, -2.317, -5.325], [0.0, -9.268, -5.325], [-4.013, -2.317, -5.325], [-4.013, -9.268, -5.325], [-6.02, -5.793, -5.325], [-2.007, -5.793, -5.325], [-6.02, -1.158, -4.506], [-6.02, -8.11, -4.506], [-2.007, -1.158, -4.506], [-2.007, -8.11, -4.506], [-4.013, -4.634, -4.506], [0.0, -4.634, -4.506], [-6.02, -1.158, -2.048], [-6.02, -8.11, -2.048], [-2.007, -1.158, -2.048], [-2.007, -8.11, -2.048], [-4.013, -4.634, -2.048], [0.0, -4.634, -2.048], [-4.013, 0.0, -1.229], [-4.013, -6.951, -1.229], [0.0, 0.0, -1.229], [0.0, -6.951, -1.229], [-2.007, -3.476, -1.229], [-6.02, -3.476, -1.229], [-4.013, 0.0, 1.229], [-4.013, -6.951, 1.229], [0.0, 0.0, 1.229], [0.0, -6.951, 1.229], [-2.007, -3.476, 1.229], [-6.02, -3.476, 1.229], [0.0, -9.268, 2.048], [-2.007, -5.793, 2.048], [-4.013, -9.268, 2.048], [-6.02, -5.793, 2.048], [0.0, -2.317, 2.048], [-4.013, -2.317, 2.048], [0.0, -9.268, 4.506], [-2.007, -5.793, 4.506], [-4.013, -9.268, 4.506], [-6.02, -5.793, 4.506], [0.0, -2.317, 4.506], [-4.013, -2.317, 4.506], [-6.02, -8.11, 5.325], [0.0, -4.634, 5.325], [-2.007, -8.11, 5.325], [-4.013, -4.634, 5.325], [-6.02, -1.158, 5.325], [-2.007, -1.158, 5.325], [-5.99, -8.08, 7.715], [-0.077, -4.652, 7.794], [-1.969, -8.144, 7.776], [-6.021, -1.22, 7.817], [-4.067, -4.606, 7.913], [-3.988, -7.014, 8.59], [0.045, -7.001, 8.636], [-5.956, -10.354, 8.557], [-2.034, -3.445, 8.798], [-2.005, -10.449, 8.603], [-1.97, -1.152, 7.796], [-6.18, -3.531, 8.782], [-3.971, -7.645, 10.996], [-5.667, -10.022, 10.992], [0.356, -7.525, 11.071], [-1.701, -5.331, 11.043], [-1.958, -10.178, 11.063], [-1.983, -2.125, 11.068], [-7.146, -3.687, 11.22], [-4.99, -3.598, 12.231], [-1.827, -7.86, 12.314], [0.223, -9.836, 12.328], [-3.698, -5.735, 12.522], [0.103, -1.586, 12.399], [-5.778, -7.802, 12.699], [0.196, -5.709, 12.789], [-3.808, -9.91, 12.697], [-3.699, -1.526, 12.803], [-1.772, -3.671, 12.954], [0.518, -3.522, 14.176], [-5.58, -5.594, 14.219], [0.062, -7.993, 14.214], [-5.952, -1.689, 14.159], [-5.969, -10.036, 14.219], [-1.615, -9.694, 14.234], [-3.607, -7.678, 14.248], [-1.921, -5.964, 14.271], [-1.558, -1.362, 14.272], [-3.874, -3.802, 14.417], [-1.682, -3.648, 15.743], [-3.767, -1.532, 15.684], [0.272, -5.74, 15.681], [-3.771, -9.923, 15.658], [-5.778, -7.81, 15.662], [-3.746, -5.752, 16.171], [-5.776, -3.635, 16.136], [-1.749, -7.829, 16.144], [-7.754, -1.561, 16.121], [0.248, -9.893, 16.128], [-5.962, -5.908, 17.572], [0.071, -3.824, 17.59], [-3.964, -8.006, 17.571], [-1.944, -1.732, 17.568], [-1.955, -10.082, 17.578], [-3.555, -3.463, 17.576], [-5.564, -1.383, 17.577], [-1.537, -5.562, 17.589], [-5.569, -9.737, 17.566], [0.461, -7.642, 17.577], [-3.753, -5.735, 19.003], [-5.755, -3.642, 18.998], [-1.747, -7.826, 19.002], [-7.769, -1.559, 19.003], [0.258, -9.902, 19.003], [-5.759, -7.82, 19.462], [0.264, -5.735, 19.471], [-3.752, -9.905, 19.468], [-1.748, -3.641, 19.464], [-3.75, -1.557, 19.477], [0.057, -7.999, 20.898], [-1.946, -5.906, 20.887], [-5.959, -10.084, 20.901], [-3.96, -3.814, 20.893], [-5.956, -1.735, 20.902], [-5.565, -5.551, 20.892], [0.46, -3.458, 20.888], [-3.548, -7.652, 20.89], [-1.552, -1.378, 20.908], [-1.541, -9.734, 20.911], [-5.764, -7.819, 22.315], [0.246, -5.723, 22.328], [-3.748, -9.91, 22.34], [-1.736, -3.636, 22.313], [-3.747, -1.558, 22.372], [0.266, -9.918, 22.815], [-1.741, -7.831, 22.783], [-7.762, -1.554, 22.787], [-3.746, -5.749, 22.741], [-5.778, -3.636, 22.748]]}, "structure_relaxed_in_r2scan": {"lattice_angstrom": [[-8.027, 0.0, 0.0], [2.007, -10.427, 0.0], [2.211, -4.088, 38.174]], "species": ["V", "V", "V", "V", "V", "V", "V", "V", "V", "V", "Ir", "Ir", "Ir", "Ir", "Ir", "Ir", "Ir", "Ir", "Ir", "Ge", "Ge", "Ge", "Ge", "Ge", "Ge", "Ge", "Ge", "Ge", "Ge", "Ge", "Ge", "Ge", "Ge", "Ge", "Ge", "Ge", "Ge", "Ge", "Ge", "Ge", "Ge", "Ge", "Ge", "Ge", "Ge", "Ge", "Ge", "Ge", "Ge", "Ge", "Ge", "Ge", "Ge", "Ge", "Ge", "Ge", "Ge", "Ge", "Ge", "Ge", "Ge", "Ge", "Ge", "Ge", "Ge", "Ge", "Ge", "Ge", "Ge", "Ge", "Ge", "Ge", "Ge", "Ge", "Ge", "Ge", "Ge", "Ge", "Ge", "Ge", "Ge", "Ge", "Ge", "Ge", "Ge", "Ge", "Ge", "Ge", "Ge", "Ge", "Ge", "Ge", "Ge", "Ge", "Ge", "Ge", "Ge", "Ge", "Ge", "Ge", "Ge", "Ge", "Ge", "Ge", "Ge", "Ge", "Ir", "Ir", "Ir", "Ir", "Ir", "Ir", "Ir", "Ir", "Ir", "V", "V", "V", "V", "V", "V", "V", "V", "V", "V", "Ir", "Ir", "Ir", "Ir", "Ir", "Ir", "Ir", "Ir", "Ir", "Ir", "V", "V", "V", "V", "V", "V", "V", "V", "V", "V", "Ir", "Ir", "Ir", "Ir", "Ir", "Ir", "Ir", "Ir", "Ir", "Ir", "V", "V", "V", "V", "V", "V", "V", "V", "V", "V", "Ir", "Ir", "Ir", "Ir", "Ir", "Ir", "Ir", "Ir", "Ir", "Ir"], "cartesian_positions_angstrom": [[-3.714, -9.908, -14.076], [0.259, -5.651, -14.017], [-6.157, -3.904, -14.044], [-1.762, -3.562, -14.029], [-0.157, -1.842, -14.054], [-0.23, -10.139, -14.009], [-4.128, -5.965, -13.933], [-3.789, -1.512, -13.961], [-5.703, -7.748, -13.957], [-2.188, -8.071, -13.887], [0.083, -7.9, -12.664], [2.054, -10.035, -12.734], [-6.022, -1.712, -12.597], [-3.954, -3.677, -12.583], [-1.952, -5.739, -12.496], [-5.986, -5.624, -12.153], [-1.9, -1.675, -12.184], [0.043, -3.711, -12.136], [-2.026, -10.239, -12.065], [-4.004, -8.849, -11.805], [-3.914, -6.556, -11.133], [0.18, -9.758, -11.075], [-0.04, -6.179, -10.923], [-2.18, -3.779, -10.873], [0.26, -1.256, -10.881], [-5.721, -3.505, -10.859], [-4.066, 0.001, -9.173], [-4.035, -6.928, -8.639], [-0.013, -6.888, -8.566], [-7.985, -0.101, -8.631], [-0.089, -9.326, -7.957], [-2.073, -3.539, -8.467], [-5.955, -3.444, -8.451], [-3.938, -9.306, -7.902], [-3.991, -2.162, -7.804], [-6.008, -5.785, -7.75], [-0.026, -2.372, -7.737], [-2.05, -5.842, -7.714], [0.0, -2.317, -5.325], [0.0, -9.268, -5.325], [-4.013, -2.317, -5.325], [-4.013, -9.268, -5.325], [-6.02, -5.793, -5.325], [-2.007, -5.793, -5.325], [-6.02, -1.158, -4.506], [-6.02, -8.11, -4.506], [-2.007, -1.158, -4.506], [-2.007, -8.11, -4.506], [-4.013, -4.634, -4.506], [0.0, -4.634, -4.506], [-6.02, -1.158, -2.048], [-6.02, -8.11, -2.048], [-2.007, -1.158, -2.048], [-2.007, -8.11, -2.048], [-4.013, -4.634, -2.048], [0.0, -4.634, -2.048], [-4.013, 0.0, -1.229], [-4.013, -6.951, -1.229], [0.0, 0.0, -1.229], [0.0, -6.951, -1.229], [-2.007, -3.476, -1.229], [-6.02, -3.476, -1.229], [-4.013, 0.0, 1.229], [-4.013, -6.951, 1.229], [0.0, 0.0, 1.229], [0.0, -6.951, 1.229], [-2.007, -3.476, 1.229], [-6.02, -3.476, 1.229], [0.0, -9.268, 2.048], [-2.007, -5.793, 2.048], [-4.013, -9.268, 2.048], [-6.02, -5.793, 2.048], [0.0, -2.317, 2.048], [-4.013, -2.317, 2.048], [0.0, -9.268, 4.506], [-2.007, -5.793, 4.506], [-4.013, -9.268, 4.506], [-6.02, -5.793, 4.506], [0.0, -2.317, 4.506], [-4.013, -2.317, 4.506], [-6.02, -8.11, 5.325], [0.0, -4.634, 5.325], [-2.007, -8.11, 5.325], [-4.013, -4.634, 5.325], [-6.02, -1.158, 5.325], [-2.007, -1.158, 5.325], [-5.996, -8.05, 7.707], [-0.074, -4.644, 7.792], [-1.965, -8.13, 7.767], [-6.031, -1.19, 7.825], [-4.093, -4.598, 7.919], [-3.977, -7.003, 8.577], [0.036, -6.986, 8.633], [-5.971, -10.317, 8.539], [-2.048, -3.427, 8.722], [-2.003, -10.433, 8.592], [-1.974, -1.13, 7.788], [-6.189, -3.5, 8.758], [-3.975, -7.667, 10.97], [-5.649, -10.05, 10.967], [0.353, -7.529, 11.052], [-1.698, -5.333, 11.051], [-1.933, -10.199, 11.037], [-1.984, -2.26, 11.026], [-7.138, -3.703, 11.189], [-4.998, -3.611, 12.218], [-1.825, -7.893, 12.318], [0.225, -9.824, 12.347], [-3.709, -5.759, 12.497], [0.038, -1.598, 12.342], [-5.778, -7.829, 12.666], [0.19, -5.714, 12.785], [-3.791, -9.921, 12.677], [-3.667, -1.565, 12.772], [-1.773, -3.7, 12.974], [0.55, -3.493, 14.132], [-5.586, -5.598, 14.222], [0.071, -8.02, 14.206], [-5.941, -1.702, 14.136], [-5.946, -10.071, 14.178], [-1.598, -9.71, 14.225], [-3.609, -7.691, 14.218], [-1.933, -5.977, 14.266], [-1.544, -1.359, 14.272], [-3.901, -3.83, 14.412], [-1.692, -3.649, 15.728], [-3.754, -1.553, 15.658], [0.257, -5.754, 15.654], [-3.763, -9.935, 15.638], [-5.776, -7.834, 15.627], [-3.747, -5.761, 16.116], [-5.783, -3.649, 16.121], [-1.755, -7.849, 16.098], [-7.752, -1.576, 16.074], [0.252, -9.908, 16.083], [-5.972, -5.927, 17.529], [0.053, -3.847, 17.553], [-3.978, -8.024, 17.537], [-1.959, -1.752, 17.543], [-1.965, -10.1, 17.55], [-3.541, -3.476, 17.549], [-5.549, -1.393, 17.541], [-1.523, -5.574, 17.55], [-5.553, -9.747, 17.528], [0.475, -7.649, 17.534], [-3.753, -5.751, 18.974], [-5.757, -3.661, 18.979], [-1.748, -7.837, 18.974], [-7.769, -1.573, 18.971], [0.259, -9.912, 18.973], [-5.76, -7.835, 19.414], [0.264, -5.753, 19.422], [-3.756, -9.918, 19.423], [-1.744, -3.658, 19.423], [-3.751, -1.573, 19.427], [0.046, -8.019, 20.852], [-1.957, -5.926, 20.847], [-5.976, -10.104, 20.858], [-3.966, -3.833, 20.848], [-5.969, -1.751, 20.864], [-5.549, -5.559, 20.844], [0.478, -3.477, 20.85], [-3.533, -7.655, 20.843], [-1.535, -1.389, 20.87], [-1.53, -9.745, 20.869], [-5.762, -7.834, 22.291], [0.238, -5.754, 22.297], [-3.75, -9.927, 22.322], [-1.739, -3.647, 22.295], [-3.742, -1.572, 22.319], [0.267, -9.924, 22.774], [-1.748, -7.853, 22.729], [-7.759, -1.566, 22.731], [-3.754, -5.763, 22.702], [-5.781, -3.66, 22.687]]}}, {"contact_face": "(100)", "contact_strains_percent": [3.4, -4.8], "area_angstrom2": 55.8, "formula": "Ge60Ir30V24", "electron_barrier_eV": 0.56, "hole_barrier_eV": 0.09, "interface_energy_J_per_m2": 0.84, "k_mesh": [4, 4, 1], "largest_force_eV_per_angstrom": 0.116, "relaxation_settled": true, "thickest_mixed_layer_angstrom": 0.0, "contact_atoms": 54, "contact_atoms_over_3.6_angstrom_from_the_semiconductors": 30, "structure_from_the_learned_potential": {"lattice_angstrom": [[0.0, 6.951, 0.0], [-8.027, 0.0, 0.0], [-1.37, 0.388, 36.581]], "species": ["Ir", "Ir", "Ir", "Ir", "Ir", "Ir", "V", "V", "V", "V", "V", "V", "Ir", "Ir", "Ir", "Ir", "Ir", "Ir", "Ge", "Ge", "Ge", "Ge", "Ge", "Ge", "Ge", "Ge", "Ge", "Ge", "Ge", "Ge", "Ge", "Ge", "Ge", "Ge", "Ge", "Ge", "Ge", "Ge", "Ge", "Ge", "Ge", "Ge", "Ge", "Ge", "Ge", "Ge", "Ge", "Ge", "Ge", "Ge", "Ge", "Ge", "Ge", "Ge", "Ge", "Ge", "Ge", "Ge", "Ge", "Ge", "Ge", "Ge", "Ge", "Ge", "Ge", "Ge", "Ge", "Ge", "Ge", "Ge", "Ge", "Ge", "Ge", "Ge", "Ge", "Ge", "Ge", "Ge", "Ir", "Ir", "Ir", "Ir", "Ir", "Ir", "V", "V", "V", "V", "V", "V", "Ir", "Ir", "Ir", "Ir", "Ir", "Ir", "V", "V", "V", "V", "V", "V", "Ir", "Ir", "Ir", "Ir", "Ir", "Ir", "V", "V", "V", "V", "V", "V"], "cartesian_positions_angstrom": [[-3.333, 1.798, -15.408], [-0.659, 1.799, -15.409], [-0.658, 4.758, -15.408], [-3.334, 4.758, -15.407], [-6.01, 4.762, -15.39], [-6.01, 1.798, -15.39], [-1.999, -0.2, -14.277], [-7.345, -0.194, -14.267], [-4.68, -0.194, -14.266], [-4.684, 3.282, -13.616], [-7.334, 3.282, -13.615], [-1.996, 3.281, -13.594], [-3.329, 1.259, -12.628], [-0.67, 1.258, -12.627], [-0.659, 5.291, -12.626], [-3.336, 5.291, -12.626], [-6.011, 5.296, -12.575], [-6.013, 1.279, -12.578], [-0.622, 3.264, -11.153], [-3.382, 3.264, -11.152], [-6.014, 3.292, -11.079], [-1.999, -0.245, -10.988], [-7.374, -0.178, -11.032], [-4.651, -0.18, -11.033], [-1.999, 3.406, -8.836], [-2.001, 1.128, -7.866], [-6.014, 3.429, -8.59], [-7.96, 6.882, -8.612], [-4.07, 6.884, -8.609], [-3.976, 4.565, -7.797], [-0.025, 4.566, -7.795], [-6.017, 1.127, -7.735], [-6.02, 1.158, -5.325], [0.0, 4.634, -5.325], [-2.007, 1.158, -5.325], [-4.013, 4.634, -5.325], [-4.013, 2.317, -4.506], [-6.02, 5.793, -4.506], [0.0, 2.317, -4.506], [-2.007, 5.793, -4.506], [-4.013, 2.317, -2.048], [-6.02, 5.793, -2.048], [0.0, 2.317, -2.048], [-2.007, 5.793, -2.048], [-2.007, 3.476, -1.229], [-4.013, 6.951, -1.229], [-6.02, 3.476, -1.229], [0.0, 6.951, -1.229], [-2.007, 3.476, 1.229], [-4.013, 6.951, 1.229], [-6.02, 3.476, 1.229], [0.0, 6.951, 1.229], [0.0, 4.634, 2.048], [-2.007, 1.158, 2.048], [-4.013, 4.634, 2.048], [-6.02, 1.158, 2.048], [0.0, 4.634, 4.506], [-2.007, 1.158, 4.506], [-4.013, 4.634, 4.506], [-6.02, 1.158, 4.506], [-6.02, 5.793, 5.325], [0.0, 2.317, 5.325], [-2.007, 5.793, 5.325], [-4.013, 2.317, 5.325], [-2.01, 5.829, 7.734], [-4.046, 2.39, 7.792], [-8.0, 2.39, 7.795], [-6.024, 5.832, 7.866], [-2.011, 3.528, 8.587], [-3.955, 0.074, 8.606], [-0.067, 0.075, 8.611], [-6.023, 3.553, 8.83], [-6.036, 0.249, 10.982], [-3.388, 0.178, 11.026], [-0.658, 0.179, 11.028], [-2.033, 3.655, 11.073], [-7.42, 3.688, 11.144], [-4.658, 3.686, 11.144], [-2.023, 1.657, 12.57], [-2.023, 5.669, 12.57], [-7.375, 1.666, 12.625], [-4.699, 1.665, 12.624], [-7.366, 5.689, 12.627], [-4.708, 5.69, 12.625], [-6.037, 3.673, 13.592], [-0.698, 3.673, 13.611], [-3.349, 3.672, 13.613], [-0.69, 0.194, 14.261], [-3.354, 0.193, 14.26], [-6.036, 0.2, 14.271], [-2.023, 2.186, 15.383], [-2.023, 5.151, 15.384], [-7.375, 2.188, 15.403], [-4.699, 2.187, 15.402], [-7.374, 5.15, 15.405], [-4.7, 5.15, 15.403], [-6.041, 0.194, 16.638], [-0.684, 0.194, 16.63], [-3.368, 0.194, 16.628], [-6.04, 3.669, 17.086], [-0.691, 3.669, 17.082], [-3.36, 3.669, 17.08], [-4.701, 1.722, 18.289], [-7.377, 1.72, 18.296], [-2.025, 1.719, 18.282], [-4.7, 5.613, 18.29], [-7.376, 5.615, 18.296], [-2.025, 5.616, 18.282], [-6.046, 3.668, 19.499], [-0.69, 3.668, 19.496], [-3.367, 3.668, 19.492], [-6.034, 0.193, 19.951], [-0.692, 0.193, 19.95], [-3.361, 0.193, 19.943]]}, "structure_relaxed_in_r2scan": {"lattice_angstrom": [[0.0, 6.951, 0.0], [-8.027, 0.0, 0.0], [-1.37, 0.372, 36.609]], "species": ["Ir", "Ir", "Ir", "Ir", "Ir", "Ir", "V", "V", "V", "V", "V", "V", "Ir", "Ir", "Ir", "Ir", "Ir", "Ir", "Ge", "Ge", "Ge", "Ge", "Ge", "Ge", "Ge", "Ge", "Ge", "Ge", "Ge", "Ge", "Ge", "Ge", "Ge", "Ge", "Ge", "Ge", "Ge", "Ge", "Ge", "Ge", "Ge", "Ge", "Ge", "Ge", "Ge", "Ge", "Ge", "Ge", "Ge", "Ge", "Ge", "Ge", "Ge", "Ge", "Ge", "Ge", "Ge", "Ge", "Ge", "Ge", "Ge", "Ge", "Ge", "Ge", "Ge", "Ge", "Ge", "Ge", "Ge", "Ge", "Ge", "Ge", "Ge", "Ge", "Ge", "Ge", "Ge", "Ge", "Ir", "Ir", "Ir", "Ir", "Ir", "Ir", "V", "V", "V", "V", "V", "V", "Ir", "Ir", "Ir", "Ir", "Ir", "Ir", "V", "V", "V", "V", "V", "V", "Ir", "Ir", "Ir", "Ir", "Ir", "Ir", "V", "V", "V", "V", "V", "V"], "cartesian_positions_angstrom": [[-3.335, 1.824, -15.419], [-0.661, 1.824, -15.422], [-0.66, 4.762, -15.423], [-3.336, 4.761, -15.419], [-6.012, 4.765, -15.402], [-6.012, 1.819, -15.403], [-2.0, -0.188, -14.325], [-7.345, -0.18, -14.311], [-4.681, -0.18, -14.31], [-4.718, 3.295, -13.64], [-7.307, 3.295, -13.64], [-1.999, 3.296, -13.652], [-3.326, 1.256, -12.644], [-0.672, 1.256, -12.646], [-0.663, 5.316, -12.645], [-3.334, 5.316, -12.644], [-6.013, 5.328, -12.587], [-6.012, 1.278, -12.588], [-0.663, 3.287, -11.209], [-3.333, 3.287, -11.207], [-6.011, 3.305, -11.104], [-1.999, -0.228, -11.002], [-7.38, -0.163, -11.022], [-4.645, -0.163, -11.02], [-2.006, 3.422, -8.752], [-2.006, 1.106, -7.846], [-6.018, 3.425, -8.586], [-7.973, 6.89, -8.613], [-4.065, 6.89, -8.611], [-3.998, 4.58, -7.79], [-0.013, 4.58, -7.792], [-6.02, 1.12, -7.733], [-6.02, 1.158, -5.325], [0.0, 4.634, -5.325], [-2.007, 1.158, -5.325], [-4.013, 4.634, -5.325], [-4.013, 2.317, -4.506], [-6.02, 5.793, -4.506], [0.0, 2.317, -4.506], [-2.007, 5.793, -4.506], [-4.013, 2.317, -2.048], [-6.02, 5.793, -2.048], [0.0, 2.317, -2.048], [-2.007, 5.793, -2.048], [-2.007, 3.476, -1.229], [-4.013, 6.951, -1.229], [-6.02, 3.476, -1.229], [0.0, 6.951, -1.229], [-2.007, 3.476, 1.229], [-4.013, 6.951, 1.229], [-6.02, 3.476, 1.229], [0.0, 6.951, 1.229], [0.0, 4.634, 2.048], [-2.007, 1.158, 2.048], [-4.013, 4.634, 2.048], [-6.02, 1.158, 2.048], [0.0, 4.634, 4.506], [-2.007, 1.158, 4.506], [-4.013, 4.634, 4.506], [-6.02, 1.158, 4.506], [-6.02, 5.793, 5.325], [0.0, 2.317, 5.325], [-2.007, 5.793, 5.325], [-4.013, 2.317, 5.325], [-2.01, 5.834, 7.731], [-4.032, 2.373, 7.788], [-8.015, 2.374, 7.791], [-6.025, 5.847, 7.844], [-2.011, 3.528, 8.582], [-3.965, 0.063, 8.605], [-0.057, 0.063, 8.61], [-6.022, 3.533, 8.752], [-6.038, 0.23, 10.997], [-3.391, 0.166, 11.014], [-0.656, 0.166, 11.016], [-2.028, 3.648, 11.097], [-7.378, 3.668, 11.204], [-4.705, 3.667, 11.197], [-2.024, 1.625, 12.579], [-2.024, 5.675, 12.581], [-7.373, 1.638, 12.636], [-4.702, 1.638, 12.635], [-7.364, 5.697, 12.64], [-4.711, 5.697, 12.638], [-6.037, 3.658, 13.644], [-0.73, 3.659, 13.633], [-3.322, 3.659, 13.632], [-0.691, 0.184, 14.303], [-3.355, 0.185, 14.302], [-6.036, 0.192, 14.317], [-2.025, 2.19, 15.394], [-2.025, 5.136, 15.394], [-7.376, 2.194, 15.415], [-4.701, 2.195, 15.412], [-7.376, 5.131, 15.414], [-4.702, 5.131, 15.411], [-6.042, 0.187, 16.639], [-0.681, 0.186, 16.627], [-3.374, 0.186, 16.624], [-6.038, 3.665, 17.115], [-0.694, 3.665, 17.11], [-3.36, 3.665, 17.107], [-4.704, 1.707, 18.3], [-7.379, 1.705, 18.308], [-2.028, 1.703, 18.289], [-4.703, 5.621, 18.301], [-7.379, 5.624, 18.311], [-2.027, 5.623, 18.291], [-6.047, 3.663, 19.492], [-0.686, 3.663, 19.49], [-3.368, 3.663, 19.485], [-6.033, 0.19, 19.975], [-0.698, 0.19, 19.972], [-3.364, 0.189, 19.961]]}}], "notes_on_the_results": {"notes": ["at hole barriers under 0.02 eV the Fermi level is inside r²SCAN's own valence band, whose holes may hold the barrier up", "the search could add or remove atoms at the chemical potentials given, as if from a reservoir, and the interface energy includes what that gained; had the two crystals been their only source, with pure elements left over, the same cells would give 1.39 J/m², or less if those elements reacted in turn"]}, "run_times": ["structure search with the learned potential PET-MAD, 8 runs (112 to 205 atoms): 533 to 1,262 s each on 16 vCPUs (AMD EPYC, Intel Xeon).", "r²SCAN relaxation in our DFT code (190 atoms): 435 s on 60 vCPUs (Intel Xeon).", "r²SCAN single point in our DFT code (190 atoms): 727 s on 60 vCPUs (Intel Xeon).", "r²SCAN relaxation in our DFT code, 2 runs (114 to 175 atoms): 87 to 344 s each on 16 vCPUs (AMD EPYC).", "r²SCAN single point in our DFT code (175 atoms): 281 s on 60 vCPUs (Intel Xeon).", "r²SCAN single point in our DFT code (114 atoms): 308 s on 16 vCPUs (Intel Xeon)."]}